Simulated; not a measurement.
{"formula": "WMnIr2", "space_group": "I4/mmm", "property": "orbital make-up of the electronic states", "method": {"name": "r²SCAN, with Löwdin's projections of the states", "program": "our DFT code", "known_error": "In our tests on 61 crystals, our DFT code and VASP agreed within 0.05 eV on a centre and 1 point on a share nine times in ten, but another choice of orbitals often changes a share by 10 to 60% of itself, and typically moves a centre by 0.1 eV, or by 0.3 for an early metal's d and 0.7 for a metal's p."}, "notes": ["Our DFT code projects the states on free atoms' orbitals, made orthogonal by Löwdin's method, and our own script averages over energy, so counts and shares are approximate.", "A shell's centre is the mean energy of the middle 80% of its filled states, over all its element's atoms, and its marks are the means around their 10% and 90% points. Its count includes its share of the bonds, so a formally empty shell has one too.", "Energies are from the Fermi level, and states are counted down to −12 eV, or −17 for W 5d. A shell may have gaps between its marks, so its centre is a mean and needn't be a level. Weight in a distant band can pull a mark far out, and the centre too.", "Densities of states are of both spins, and are converged to about 5%, except beside narrow peaks and in dips. Those at the Fermi level are averaged over about 0.1 eV, so beside a steep edge they take in its tail.", "The rest of the states lies in shells that aren't named, such as most elements' outer s, or in no orbital, as between the atoms. Most metals' empty p shells aren't projected on, so their neighbours' counts and shares take in part of that weight.", "These states are calculated without spin–orbit coupling, which would split Ir 5d and W 5d.", "The remaining notes are on the crystal's structure and ground state.", "r²SCAN can give a metal moments that are too large, or that the real one lacks, and can choose the wrong order."], "values": {"filled_shells": {"W 5d": {"electrons_per_atom": 4.9, "centre_eV": -3.4, "lower_mark_eV": -6.1, "upper_mark_eV": -0.7}, "Mn 3d": {"electrons_per_atom": 5.6, "centre_eV": -2.72, "lower_mark_eV": -5.3, "upper_mark_eV": -0.8}, "Ir 5d": {"electrons_per_atom": 7.9, "centre_eV": -3.58, "lower_mark_eV": -6.0, "upper_mark_eV": -1.1}}, "states_at_the_fermi_level_per_eV_per_atom": 0.64, "mean_states_per_eV_per_atom_in_ranges_from_the_fermi_level": {"−1.5 to 0 eV": 0.91, "−0.3 to 0 eV": 0.79, "0 to 0.3 eV": 0.59, "0 to 1.5 eV": 0.6}, "shares_at_the_fermi_level_percent": {"Ir 5d": 41, "Mn 3d": 25, "W 5d": 24, "the rest": 10}, "states_at_the_fermi_level_per_eV_per_atom_of_its_element": {"W 5d": 0.62, "Mn 3d": 0.64, "Ir 5d": 0.53}}, "structure": {"cell": {"a": 3.904, "c": 7.493}, "sites": [["W", "2a", 0, 0, 0], ["Mn", "2b", 0, 0, 0.5], ["Ir", "4d", 0, 0.5, 0.25]], "relaxed_in": "r²SCAN", "starting_structure": "a calculated one from the Alexandria database"}, "ground_state": {"method": "r²SCAN", "program": "our DFT code", "energy_above_hull_meV_per_atom": 56, "magnetic_order": "antiferromagnetic"}, "notes_on_the_results": {"notes": ["Within 1.5 eV of the Fermi level the density of states, per eV and atom and averaged over about 0.1 eV, is highest (1.24) at −1.20 eV. Within 1.5 eV of the Fermi level it is lowest (0.36) at +0.50 eV."]}, "run_times": {"this_property": ["Our DFT code, r²SCAN single point with density of states (8 atoms, 405 k-points, 2,601-point k-mesh for the density of states, spin-polarised): 15 s on 16 vCPUs (AMD EPYC)."]}}